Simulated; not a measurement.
{"series": "Rh(CH2CHCH2)(CO)2* → Rh(CH2CHCH)(CO)2* + H*, on the clean faces of conductors", "what_changes": "the face", "about": "These values are gathered from the members' own records, and the series may have further members that aren't given here. A pair of members is compared in the methods that have both. The methods disagree on it if two put it in opposite orders, each by more than any stated margin, and it's otherwise too close to tell if one is within that margin. Signs are counted likewise. A percentage is null where the mean size is within the margin. Agreement between methods doesn't show that they're right.", "quantities": [{"quantity": "the reaction's energy, in eV", "methods_and_checks": ["Plane-wave PAW DFT. rev-vdW-DF2 made the structures and vibrations, from starts that learned potentials proposed, and r²SCAN+rVV10, optB88-vdW and RPBE are single points on those structures. optB88-vdW is close kin to rev-vdW-DF2, so their agreement shows little, and RPBE has no dispersion, so it binds large fragments too weakly. A star marks what is adsorbed. Each fragment is alone in its cell on a clean face, where a film that grows is crowded and rough. Energies are electronic, with no zero-point energy unless they say so. Against 9 binding energies of H, O and small molecules on Ru, Rh and Ir, derived from measurements, the mean absolute error was 0.33 eV (29% of the mean size) in rev-vdW-DF2, 0.49 (43%) in r²SCAN+rVV10, 0.33 (29%) in optB88-vdW and 0.29 (25%) in RPBE. In rev-vdW-DF2, all of them were too strong. RPBE's error is mostly that of NH₃ and two alkanes, which it binds too weakly or not at all. In rev-vdW-DF2, 7 differences between them of over 0.2 eV (0.61 on average) were 25% off, and 100% had the right sign. So rev-vdW-DF2 missed our pass mark (0.2 eV and 25%, with differences under 50% off and 85% right in sign). Trends between faces are barely tested. No measured case had a halogen, a precursor or a large ligand, or was on Mo or a compound. In all 26 whole reactions that were checked against tabulated enthalpies (of metal halides, carbonyls and RuO₄), all four methods put the way from the gaseous precursor to the film too far uphill, by a mean 1.6 to 1.9 eV a molecule (47% to 57% of the mean size). Their spread doesn't show this error, and how it's shared among the steps is unknown."], "members": [{"member": "MnP-type RhSi(011)", "rev-vdW-DF2": -0.01, "r²SCAN+rVV10": -0.06, "optB88-vdW": -0.02, "RPBE": -0.04}, {"member": "Rh(100)", "rev-vdW-DF2": -0.23, "r²SCAN+rVV10": -0.26, "optB88-vdW": -0.24, "RPBE": -0.13}, {"member": "Rh(111)", "note": "Rh(CH2CHCH)(CO)2* has a ligand that touches its Rh only by another atom than the usual C, which is 2.67 Å away.", "rev-vdW-DF2": -0.18, "r²SCAN+rVV10": -0.32, "optB88-vdW": -0.02, "RPBE": 0.27}, {"member": "Rh(211)", "rev-vdW-DF2": -0.11, "r²SCAN+rVV10": -0.14, "optB88-vdW": -0.1, "RPBE": -0.05}, {"member": "RhAl(110)", "rev-vdW-DF2": 0.04, "r²SCAN+rVV10": 0.05, "optB88-vdW": 0.15, "RPBE": 0.26}]}, {"quantity": "the barrier, as the rise from the reactants to the highest of them, the top and the products, in eV"}]}